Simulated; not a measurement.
{"title": "On bare β-Ga₂O₃(010), one Ga atom takes 3 Cl and then 1 TMEDA", "sort": "ligand addition", "process": "A model of a step in thermal atomic layer etching. Materials and reagents are varied systematically, so this pair needn't be a known or workable etch.", "surface": "bare β-Ga₂O₃(010). The reacting atom is one of the top Ga atoms, chosen for its low coordination. It starts with 3 O as neighbours.", "notation": "Each energy is that of its equation's right side less the left, so it's negative where energy is released. What isn't in square brackets is a gas. TMEDA is tetramethylethylenediamine.", "series": [{"series": "On oxides, a metal atom takes 3 Cl and then 1 TMEDA", "what_changes": "the surface", "here": "bare β-Ga₂O₃(010)"}, {"series": "On bare β-Ga₂O₃(010), one Ga atom takes 3 Cl and then 1 of a neutral base", "what_changes": "the ligand", "here": "TMEDA"}], "method": {"slab": "The slab was cut from the bulk crystal, with 6 planes, of which the lowest 2 are held. Its back is bare and relaxed. For this record DFT relaxed all but the 40 held atoms of the slab's 120 (Ga₄₈O₇₂), in a periodic cell of 11.59 by 12.21 Å at 104° (1.37 nm²) that is 27.5 Å high.", "dft": "Plane-wave PAW DFT in our DFT code, with a cutoff of 570 eV (around which the plane waves fade out), the Γ point alone, Gaussian smearing of 0.02 eV and a dipole correction. Each gas is one molecule in a box, at the same cutoff. Structures were converged on r²SCAN+rVV10's own forces, to 0.03 eV/Å unless a doubt says otherwise, by our optimiser, in which a learned potential only chooses the next point. Each energy is then a single point with a search for lower electronic states, magnetic ones included. The values in HSE06-D3(BJ), rev-vdW-DF2, RPBE and ωB97M-V are such single points on r²SCAN+rVV10's structures, and not those methods' own minima or saddles. RPBE has no dispersion term, so can put a state that dispersion binds, as it does a large adsorbed molecule, far too high.", "search": "Each changed surface was searched with the potential PET-MAD-S 1.6, learned from r²SCAN without spin, with D3(BJ) added, in 576 to 768 relaxations from random starts, short hot dynamics, ligands placed anew, hops of anions and hops of protons. Only forms in which every ligand is whole and bonded to the reacting atom, and no other metal atom has moved by over 1.6 Å, were counted. Those counts include a deeper search, from new starts and with more moves of anions, for the surface with 3 Cl on its Ga atom and 3 H on its O atoms, the surface with 3 Cl and 1 TMEDA on its Ga atom and 3 H on its O atoms and the surface without its Ga atom and with 3 H in its place. Some of its starts had the Cl and OH where other ligands' searches had put them. The vacancy was also searched without the limit on moves, which gained 0.1 eV at most. Molecules' shapes and spins were searched with the learned potential OrbMol-v2. DFT relaxed the lowest one or few of each, and its own lowest is given. A lower form may exist.", "crystal": "The bulk crystal is Ga₂O₃ in the space group C2/m, relaxed in r²SCAN+rVV10, with a 7×7×4 mesh of k-points."}, "known_errors": ["This sort of step hasn't been checked against measurements on surfaces.", "A search with twice the effort and another seed led DFT to a form of one of the changed surfaces over 0.1 eV lower in 11 of 46 repeated cases (by up to 1.33 eV). Those repeats were made without any deeper search. On halides, slabs with 1.5 to 2.1 times the atoms changed 12 cases' energies by 0.076 eV on average (2.1% of their mean size), and by at most 0.22. VASP, on the same structures and where it found the same total moments, changed 26 cases' energies by 0.035 eV on average (1.3% of their mean size), and by at most 0.18. A finer k-mesh changed 24 cases' energies by 0.007 eV on average (0.2% of their mean size), and by at most 0.08.", "With two or more ligands on the atom, one search alone can miss a far lower form. ", "Molecules and crystals passed our check of the changes between like cases, against measured or tabulated enthalpies, which include the vibrations that these energies lack. r²SCAN+rVV10's mean errors, with their shares of the enthalpies' mean size, were 0.17 eV (5%) for 19 sublimations of halides, 0.10 eV (9%) for 13 gaseous dimers and adducts, 0.31 eV (33%) for 9 gas reactions that each exchange two to four F for Cl (half of it from InF₃ alone) and 0.33 eV (35%) for 4 reactions that form gaseous acetylacetonates. In the first two groups its values mostly lie above the enthalpies. On r²SCAN+rVV10's structures the four shares were 4, 8, 50 and 52% in HSE06-D3(BJ); 11, 10, 39 and 46% in rev-vdW-DF2; 43, 42, 41 and 53% in RPBE; 4, 5, 35 and 24% in ωB97M-V.", "Energies are electronic ones, extrapolated to no smearing, with no zero-point, thermal or entropy terms and no spin–orbit coupling. They hold for this slab and coverage, and the slab's size wasn't varied for this case.", "These are differences between minima. No barrier was calculated, nor any decomposition of the ligands, and each gas is the one written molecule, though some would condense or form larger ones."], "values": [{"quantity": "energy to take up the last ligand", "definition": "[the surface with 3 Cl on its Ga atom and 3 H on its O atoms] + TMEDA → [the surface with 3 Cl and 1 TMEDA on its Ga atom and 3 H on its O atoms]", "eV": {"r²SCAN+rVV10": -1.64, "HSE06-D3(BJ)": -1.46, "rev-vdW-DF2": -1.34, "RPBE": 0.66, "ωB97M-V": -1.73}, "agreement": "The 4 methods with dispersion agree on the sign, and span 0.39 eV, or 24% of r²SCAN+rVV10's value. RPBE, without dispersion, has the opposite sign to r²SCAN+rVV10."}, {"quantity": "energy for the atom to leave with its ligands", "definition": "[the surface with 3 Cl and 1 TMEDA on its Ga atom and 3 H on its O atoms] → [the surface without its Ga atom and with 3 H in its place] + GaCl₃(TMEDA)", "eV": {"r²SCAN+rVV10": 3.75, "HSE06-D3(BJ)": 3.66, "rev-vdW-DF2": 3.01, "RPBE": 0.28, "ωB97M-V": 3.71}, "agreement": "The 4 methods with dispersion agree on the sign, and span 0.74 eV, or 20% of r²SCAN+rVV10's value. RPBE, without dispersion, has the same sign as r²SCAN+rVV10."}, {"quantity": "energy of the whole removal from this site", "definition": "[the starting surface] + 3 HCl + TMEDA → [the surface without its Ga atom and with 3 H in its place] + GaCl₃(TMEDA)", "eV": {"r²SCAN+rVV10": -5.62, "HSE06-D3(BJ)": -5.59, "rev-vdW-DF2": -5.2, "RPBE": -4.72, "ωB97M-V": -5.6}, "agreement": "The 4 methods with dispersion agree on the sign, and span 0.42 eV, or 7% of r²SCAN+rVV10's value. RPBE, without dispersion, has the same sign as r²SCAN+rVV10."}, {"quantity": "energy of the whole removal from the bulk crystal", "definition": "[one Ga atom's share of the bulk crystal] + 3 HCl + TMEDA → GaCl₃(TMEDA) + 1.5 H₂O", "eV": {"r²SCAN+rVV10": -1.64, "HSE06-D3(BJ)": -1.72, "rev-vdW-DF2": -1.68, "RPBE": -1.8, "ωB97M-V": -1.66}, "agreement": "The 4 methods with dispersion agree on the sign, and span 0.08 eV, or 5% of r²SCAN+rVV10's value. RPBE, without dispersion, has the same sign as r²SCAN+rVV10."}], "notes": ["In the search for the surface with 3 Cl on its Ga atom and 3 H on its O atoms, the learned potential met a form 0.38 eV below its own lowest, in which a ligand was no longer bonded to the reacting atom, and which DFT didn't calculate. That form was passed over, so the state may be metastable.", "With 3 Cl, 1 of the surface's own O has changed site. That state's energy includes this, on which the methods can differ much.", "With 3 Cl, the Ga atom has moved 3.7 Å from its site, and is already partly removed.", "In the search for the surface with 3 Cl and 1 TMEDA on its Ga atom and 3 H on its O atoms, the learned potential met a form 0.44 eV below its own lowest, in which a ligand was no longer bonded to the reacting atom, and which DFT didn't calculate. That form was passed over, so the state may be metastable.", "With 3 Cl and 1 TMEDA, 1 of the surface's own O has changed site. That state's energy includes this, on which the methods can differ much.", "With 3 Cl and 1 TMEDA, the Ga atom has moved 4.3 Å from its site, and is already partly removed.", "Around the vacancy, 1 of the surface's own O has changed site. That state's energy includes this, on which the methods can differ much."], "states": {"about": "All of these are r²SCAN+rVV10's, unless a key names another method. An atom's number is its place in the cell, and a bonded neighbour is any atom within about 1.3 times the sum of the covalent radii. A slab's gap and edges are those of the whole thin slab at its k-points, surface states and underside included, so they aren't the material's own. Where a molecule has no bound empty level, its LUMO is a state of its box. The dipole is the whole cell's, and is positive where its positive end is on top. Numbers differ from state to state. Positions are those of the reacting atom, its ligands and their bonded neighbours, or of the atoms around a vacancy, with the vacuum along +z.", "each": [{"state": "the starting surface", "formula": "Ga₄₈O₇₂", "bonded_neighbours_Å": {"Ga104": "O111 1.73, O116 1.79, O98 1.83"}, "bonds_that_tie_it_to_the_surface_Å": {"Ga104": [1.73, 1.79, 1.83]}, "bader_charges_e": {"Ga104": 1.85}, "gap_eV": {"r²SCAN+rVV10": 1.92, "HSE06-D3(BJ)": 3.11}, "band_edges_from_the_vacuum_eV": {"r²SCAN+rVV10": {"highest_filled": -6.41, "lowest_empty": -4.48}, "HSE06-D3(BJ)": {"highest_filled": -7.19, "lowest_empty": -4.08}}, "dipole_e_Å": 0.0, "positions_Å": "O98 4.44 11.78 12.22; Ga104 4.29 10.41 13.43; O111 2.68 9.92 13.80; O116 5.84 9.57 13.76"}, {"state": "the surface with 3 Cl on its Ga atom and 3 H on its O atoms", "formula": "Ga₄₈H₃O₇₂Cl₃", "other_starts_relaxed_by_dft_lie_higher_by_eV": [0.0, 0.07, 1.61, 1.69, 1.82, 1.85], "bonded_neighbours_Å": {"Ga104": "O112 1.86, O116 1.97, Cl126 2.23, Cl125 2.30, Cl123 2.35", "H121": "O111 0.97", "H122": "O98 0.97", "H124": "O118 1.02"}, "bonds_that_tie_it_to_the_surface_Å": {"Ga104": [1.86, 1.97]}, "ligands'_bonds_to_metal_atoms_Å": ["Cl: Cl123–Ga103 2.58, Cl123–Ga104 2.35", "Cl: Cl125–Ga102 2.33, Cl125–Ga104 2.30", "Cl: Cl126–Ga104 2.23, Cl126–Ga108 2.65"], "rise_from_its_starting_place_Å": 1.65, "bader_charges_e": {"Ga104": 1.8, "Cl123": -0.63, "Cl125": -0.58, "Cl126": -0.59, "sum over the ligands": -1.79}, "gap_eV": {"r²SCAN+rVV10": 2.03, "HSE06-D3(BJ)": 3.22}, "dipole_e_Å": -0.04}, {"state": "the surface with 3 Cl and 1 TMEDA on its Ga atom and 3 H on its O atoms", "formula": "Ga₄₈C₆H₁₉N₂O₇₂Cl₃", "other_starts_relaxed_by_dft_lie_higher_by_eV": [0.0, 0.12, 0.73, 0.73, 1.16, 1.92, 1.92, 1.97, 2.01], "bonded_neighbours_Å": {"Ga104": "O112 1.87, O116 1.94, N127 2.18, Cl125 2.35, Cl122 2.45, Cl123 2.63", "H121": "O111 0.97", "H124": "O118 1.06", "H126": "O98 0.99"}, "bonds_that_tie_it_to_the_surface_Å": {"Ga104": [1.87, 1.94]}, "ligands'_bonds_to_metal_atoms_Å": ["Cl: Cl122–Ga104 2.45, Cl122–Ga107 2.48", "Cl: Cl123–Ga102 2.23, Cl123–Ga104 2.63", "Cl: Cl125–Ga103 2.80, Cl125–Ga104 2.35", "TMEDA: N127–Ga104 2.18, N132–Ga108 2.24"], "rise_from_its_starting_place_Å": 1.95, "bader_charges_e": {"Ga104": 1.83, "Cl122": -0.66, "Cl123": -0.64, "Cl125": -0.67, "N127": -1.07, "N132": -1.07, "sum over the ligands": -1.68}, "gap_eV": {"r²SCAN+rVV10": 2.02, "HSE06-D3(BJ)": 3.21}, "band_edges_from_the_vacuum_eV": {"r²SCAN+rVV10": {"highest_filled": -4.78, "lowest_empty": -2.76}, "HSE06-D3(BJ)": {"highest_filled": -5.59, "lowest_empty": -2.38}}, "dipole_e_Å": 1.24, "positions_Å": "O98 4.41 11.81 12.24; Ga102 7.16 13.02 13.77; Ga103 10.57 10.97 13.87; Ga104 8.09 9.76 15.38; Ga107 11.37 7.79 13.47; Ga108 5.64 7.82 13.67; O111 11.90 11.95 14.86; O112 8.85 10.34 13.78; O116 6.62 9.30 14.20; O118 6.00 5.96 13.80; H121 11.45 12.52 15.48; Cl122 9.68 7.90 15.28; Cl123 6.65 11.94 15.66; H124 7.04 5.86 13.92; Cl125 9.71 11.01 16.53; H126 5.38 11.73 12.44; N127 7.37 9.03 17.30; C128 6.93 10.11 18.21; C129 8.41 8.26 18.03; C130 6.25 8.11 17.01; C131 5.04 8.85 16.46; N132 4.32 8.02 15.48; C133 3.88 6.78 16.18; C134 3.13 8.78 15.05; H135 7.77 10.77 18.40; H136 6.12 10.69 17.78; H137 6.59 9.66 19.15; H138 8.64 7.35 17.49; H139 8.03 8.02 19.02; H140 9.31 8.87 18.11; H141 6.00 7.57 17.92; H142 6.62 7.38 16.28; H143 4.34 9.10 17.27; H144 5.33 9.77 15.96; H145 3.16 6.27 15.56; H146 4.73 6.13 16.34; H147 3.44 7.07 17.15; H148 2.49 8.14 14.44; H149 2.54 9.11 15.92; H150 3.44 9.67 14.49"}, {"state": "TMEDA", "formula": "C₆H₁₆N₂", "bader_charges_e": {"N6": -1.03}}, {"state": "the surface without its Ga atom and with 3 H in its place", "formula": "Ga₄₇H₃O₇₂", "other_starts_relaxed_by_dft_lie_higher_by_eV": [0.09, 0.23], "bonded_neighbours_Å": {"H120": "O98 0.98", "H121": "O110 0.97", "H122": "O115 0.97", "O98": "H120 0.98, Ga64 1.88, Ga88 1.96", "O115": "H122 0.97, Ga107 1.87, Ga86 2.17", "Ga85": "O99 1.89, O71 1.91, O93 1.95, O75 1.95, O114 1.97", "Ga88": "O109 1.82, O70 1.94, O98 1.96, O96 1.98, O113 2.21", "Ga86": "O111 1.84, O72 1.92, O94 2.00, O100 2.02, O115 2.17", "Ga101": "O109 1.77, O112 1.84, O99 1.89, O110 1.98", "O110": "H121 0.97, Ga103 1.92, Ga101 1.98", "Ga103": "O111 1.78, O97 1.87, O114 1.88, O110 1.92"}, "gap_eV": {"r²SCAN+rVV10": 1.98, "HSE06-D3(BJ)": 3.16}, "dipole_e_Å": 0.21, "positions_Å": "Ga85 4.27 -1.89 12.07; Ga86 -1.05 -1.86 12.46; Ga88 6.83 1.89 12.49; O98 7.34 0.01 12.24; Ga101 4.10 1.10 13.76; Ga103 1.73 -1.05 13.75; O110 2.80 0.09 14.86; O115 -2.55 -2.35 13.94; H120 8.28 -0.10 12.50; H121 2.26 0.84 15.15; H122 -1.97 -2.25 14.71"}, {"state": "GaCl₃(TMEDA)", "formula": "GaC₆H₁₆N₂Cl₃", "other_starts_relaxed_by_dft_lie_higher_by_eV": [0.03], "bonded_neighbours_Å": {"Ga1": "N5 2.08, Cl3 2.15, Cl2 2.16, Cl4 2.19"}, "bader_charges_e": {"Ga1": 1.67, "Cl2": -0.61, "Cl3": -0.61, "Cl4": -0.64, "N5": -1.08, "N10": -1.04}, "homo_lumo_gap_eV": {"r²SCAN+rVV10": 4.7, "HSE06-D3(BJ)": 5.62}, "positions_Å": "Ga1 8.57 9.43 7.71; Cl2 10.52 9.79 6.88; Cl3 7.78 7.49 8.21; Cl4 7.16 10.44 6.37; N5 8.33 10.60 9.41; C6 8.88 11.94 9.11; C7 6.86 10.74 9.64; C8 8.92 10.06 10.67; C9 10.38 9.65 10.59; N10 10.57 8.42 9.86; C11 10.13 7.25 10.62; C12 11.97 8.25 9.49; H13 8.69 12.62 9.94; H14 9.95 11.87 8.92; H15 8.40 12.32 8.21; H16 6.43 9.75 9.78; H17 6.41 11.22 8.78; H18 6.70 11.34 10.54; H19 8.31 9.20 10.95; H20 8.79 10.82 11.44; H21 10.76 9.58 11.63; H22 10.96 10.43 10.10; H23 10.26 6.36 10.01; H24 10.71 7.13 11.55; H25 9.08 7.32 10.87; H26 12.62 8.15 10.37; H27 12.07 7.36 8.87; H28 12.30 9.11 8.90"}, {"state": "HCl", "formula": "HCl", "bonded_neighbours_Å": {"H1": "Cl2 1.28"}, "bader_charges_e": {"H1": 0.29, "Cl2": -0.29}}, {"state": "H₂O", "formula": "H₂O", "bonded_neighbours_Å": {"H1": "O2 0.96"}, "bader_charges_e": {"H1": 0.57, "O2": -1.14}}]}, "run_times": ["r²SCAN+rVV10 relaxation in our DFT code, with the learned potential PET-MAD choosing the steps, 24 runs (120 to 150 atoms): 49 to 153 s each on 16 vCPUs (AMD EPYC, Intel Xeon).", "r²SCAN+rVV10 single point in our DFT code, with a search for lower electronic states, 24 runs (120 to 150 atoms): 66 to 463 s each on 16 vCPUs (AMD EPYC, AMD EPYC 9755, Intel Xeon).", "search for low forms with the learned potential PET-MAD and D3(BJ), 21 runs (122 to 150 atoms): 727 to 3,601 s each on 16 vCPUs (AMD EPYC, Intel Xeon).", "search for low forms with the learned potential PET-MAD and D3(BJ) (120 atoms): 2,287 s on 32 vCPUs (AMD EPYC).", "rev-vdW-DF2 single point in our DFT code, with a search for lower electronic states, 5 runs (120 to 150 atoms): 42 to 74 s each on 16 vCPUs (AMD EPYC, Intel Xeon).", "RPBE single point in our DFT code, with a search for lower electronic states, 5 runs (120 to 150 atoms): 30 to 54 s each on 16 vCPUs (AMD EPYC, Intel Xeon).", "HSE06-D3(BJ) single point in our DFT code, with a search for lower electronic states, 2 runs (120 to 122 atoms): 12 to 14 s each on one H200.", "ωB97M-V single point in our DFT code, with a search for lower electronic states, 2 runs (120 to 122 atoms): 27 to 41 s each on one H200.", "HSE06-D3(BJ) single point in our DFT code, with a search for lower electronic states (126 atoms): 613 s on 16 vCPUs (Intel Xeon).", "ωB97M-V single point in our DFT code, with a search for lower electronic states (126 atoms): 1,811 s on 16 vCPUs (Intel Xeon).", "HSE06-D3(BJ) single point in our DFT code, with a search for lower electronic states, 2 runs (122 to 150 atoms): 21 to 25 s each on one H100.", "ωB97M-V single point in our DFT code, with a search for lower electronic states, 2 runs (122 to 150 atoms): 35 to 43 s each on one H100.", "search for a molecule's low forms with the learned potential OrbMol-v2, 4 runs (2 to 28 atoms): 8 to 83 s each on 8 vCPUs (AMD EPYC).", "r²SCAN+rVV10 relaxation of a molecule in our DFT code, with the learned potential OrbMol-v2 choosing the steps, 5 runs (2 to 28 atoms): 13 to 187 s each on 16 vCPUs (AMD EPYC, Intel Xeon).", "r²SCAN+rVV10 single point of a molecule in our DFT code, with a search for lower electronic states, 3 runs (2 to 24 atoms): 32 to 62 s each on 8 vCPUs (AMD EPYC).", "rev-vdW-DF2 single point of a molecule in our DFT code, with a search for lower electronic states, 3 runs (2 to 24 atoms): 18 to 32 s each on 8 vCPUs (AMD EPYC).", "RPBE single point of a molecule in our DFT code, with a search for lower electronic states, 3 runs (2 to 24 atoms): 9 to 18 s each on 8 vCPUs (AMD EPYC).", "HSE06-D3(BJ) single point of a molecule in our DFT code, with a search for lower electronic states (24 atoms): 14 s on one H200.", "ωB97M-V single point of a molecule in our DFT code, with a search for lower electronic states (24 atoms): 26 s on one H200.", "r²SCAN+rVV10 single point of a molecule in our DFT code, with a search for lower electronic states, 2 runs (28 atoms): 80 to 85 s each on 16 vCPUs (Intel Xeon).", "rev-vdW-DF2 single point of a molecule in our DFT code, with a search for lower electronic states (28 atoms): 44 s on 16 vCPUs (Intel Xeon).", "RPBE single point of a molecule in our DFT code, with a search for lower electronic states (28 atoms): 27 s on 16 vCPUs (Intel Xeon).", "HSE06-D3(BJ) single point of a molecule in our DFT code, with a search for lower electronic states (28 atoms): 151 s on 16 vCPUs (Intel Xeon).", "ωB97M-V single point of a molecule in our DFT code, with a search for lower electronic states (28 atoms): 429 s on 16 vCPUs (Intel Xeon).", "HSE06-D3(BJ) single point of a molecule in our DFT code, with a search for lower electronic states, 2 runs (2 to 3 atoms): 17 to 20 s each on 8 vCPUs (AMD EPYC).", "ωB97M-V single point of a molecule in our DFT code, with a search for lower electronic states, 2 runs (2 to 3 atoms): 60 to 66 s each on 8 vCPUs (AMD EPYC).", "r²SCAN+rVV10 single point of the bulk crystal in our DFT code, with a search for lower electronic states (10 atoms): 12 s on 16 vCPUs (AMD EPYC).", "rev-vdW-DF2 single point of the bulk crystal in our DFT code, with a search for lower electronic states (10 atoms): 10 s on 16 vCPUs (AMD EPYC).", "RPBE single point of the bulk crystal in our DFT code, with a search for lower electronic states (10 atoms): 10 s on 16 vCPUs (AMD EPYC).", "HSE06-D3(BJ) single point of the bulk crystal in our DFT code, with a search for lower electronic states (10 atoms): 19 s on one H100.", "ωB97M-V single point of the bulk crystal in our DFT code, with a search for lower electronic states (10 atoms): 25 s on one H100."]}